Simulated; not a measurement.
{"formula": "Cs2SnI6", "space_group": "Fm-3m", "property": "surface energy and band edges", "of": {"face": "(3 3 1)", "termination": "CsI3, with Sn at 0.67 Å beneath it as cut"}, "method": {"name": "r²SCAN+rVV10 on a slab, with HSE06 for the band edges that are marked so", "program": "dft", "known_error": "In our tests on ten faces, ionisation energies were on average 0.4 eV off in HSE06 and 0.8 in r²SCAN, and up to 1.1 and 1.7 too low (MgO), and seven faces' affinities 0.3 and 0.4 eV off on average, and up to 0.9 and 1.2; the surface energy is untested."}, "notes": ["The band edges are the crystal's own, and leave out the face's states in the gap.", "The cut breaks 12.2 Cs–I (4.11 Å) and 2.7 Sn–I (2.87 Å) bonds per nm², for the two new faces together.", "The slab is bare and stoichiometric. A learned potential (PET-OMat) chose its cut and starting positions, from which r²SCAN+rVV10 relaxed it, with its middle held. A reconstruction may have been missed.", "The values leave out spin–orbit coupling."], "caution": "The crystal's structure or ground state is in some doubt; see the notes after the results.", "structure": {"cell": {"a": 11.613}, "sites": [["Cs", "8c", 0.25, 0.25, 0.25], ["Sn", "4a", 0, 0, 0], ["I", "24e", 0.2474, 0, 0]], "relaxed_in": "r²SCAN+rVV10", "starting_structure": "a measured one from the Crystallography Open Database", "slab": {"atoms": 54, "thickness_A": 16.0, "surface_cell": {"a": 8.21, "b": 18.36, "gamma": 77.1}}}, "values": {"surface_energy_J_per_m2": 0.29, "ionisation_energy_eV": 5.7, "electron_affinity_eV": 5.44, "ionisation_energy_hse06_eV": 6.06, "electron_affinity_hse06_eV": 5.28, "gap_at_face_eV": 0.0, "filled_surface_states_above_valence_top_eV": 0.26, "tensile_surface_stress_averaged_over_directions_N_per_m": 0.2, "outer_atoms_move_out_from_slab_middle_A": {"I": {"least": 0.13, "greatest": 0.24}, "Cs": -0.34}}, "measured": ["Measured on Cs2SnI6 (Fm-3m): ionisation energy 5.92 eV (approximate value, X-ray photoelectron spectroscopy).", "Measured on Cs2SnI6 (Fm-3m): ionisation energy 5.94 eV (powder, 300 K, UPS)."], "ground_state": {"method": "r²SCAN+rVV10", "program": "dft", "energy_above_hull_meV_per_atom": 0, "magnetic_order": "none"}, "notes_on_the_results": {"notes": ["Relaxing forms new I–I bonds of 2.74 Å.", "Another cut of this face gives 0.17 J/m².", "The remaining notes are on the crystal's structure and ground state.", "In r²SCAN+rVV10, a gap as narrow as this crystal's is often half the real one, or less."]}, "run_times": {"this_property": ["The learned potential PET-OMat, first guess at the structure, which DFT may not use (9 atoms): 9 s on 4 vCPUs (AMD EPYC).", "The learned potential PET-OMat, screening and relaxations of candidate slabs, 3 runs (at most 128 atoms): from 42 s (1 face) to 4.1 min (7 faces) on 16 vCPUs, summing to 6.0 min.", "r²SCAN+rVV10 relaxation in a fixed cell, 8 runs (cell with vacuum): from 24 s (27 atoms, 9 k-points, 2 steps) to 5.1 min (54 atoms, 9 k-points, 11 steps) on 16 vCPUs, summing to 17 min.", "r²SCAN+rVV10 single point, 5 runs: from 26 s (9 atoms, 96 k-points) to 70 s (27 atoms, 4 k-points, cell with vacuum) on 4 vCPUs (Intel Xeon), summing to 3.1 min.", "r²SCAN+rVV10 single point, 10 runs: from 11 s (27 atoms, 16 k-points, cell with vacuum) to 1.8 min (36 atoms, 8 k-points, cell with vacuum) on 16 vCPUs, summing to 9.4 min.", "r²SCAN+rVV10 single point with band energies, 4 runs (cell with vacuum): from 28 s (27 atoms, 16 k-points, bands at 7 k-points) to 3.5 min (54 atoms, 8 k-points, bands at 9 k-points) on 16 vCPUs (Intel Xeon), summing to 10 min.", "r²SCAN+rVV10 single point with band energies (9 atoms, 4×4×4 k-mesh, bands at 1 k-point): 10 s on 4 vCPUs (Intel Xeon).", "HSE06 single point (9 atoms, 4×4×4 k-mesh): 16 s on 16 vCPUs (AMD EPYC).", "HSE06 single point with band energies (9 atoms, 4×4×4 k-mesh, bands at 2 k-points): 38 s on 16 vCPUs (Intel Xeon).", "HSE06 single point, 4 runs (cell with vacuum): from 65 s to 2.3 min (both of those: 36 atoms, 2 k-points) on 16 vCPUs, summing to 6.5 min.", "Together these used 14 vCPU-hours.", "These runs were for 4 cuts of its faces together."]}}